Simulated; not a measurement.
{"formula": "LiC2O2", "space_group": "C2/m", "property": "point defect", "of": {"defect": "Li vacancy"}, "method": {"name": "HSE06 supercell at one k-point, with the atoms held where r²SCAN left them after a search in PBEsol, and corrected for its size", "program": "VASP 6.6.1, with our DFT code for the band gap and the permittivities, and pydefect 0.10.1 for the correction"}, "notes": ["Charges from +3 to −1 were calculated, in a supercell of 80 atoms whose images lie 9.5 Å apart. There, at one mean-value k-point, away from Γ, VASP relaxed 14 defect structures with PBEsol, and then, with r²SCAN, the best at each charge that the defect held. A relaxation stops, often at its first step in the second functional, once it is predicted to gain under 4 meV more in the first or 8 meV in the second, and that gain is counted. One that runs out of steps may have up to 50 meV left. The size correction (after Kumagai and Oba) uses a static permittivity of 3.7 to 6.2 by axis.", "The remaining notes are on the crystal's structure and ground state.", "The gap in r²SCAN is typically 20 to 30% too narrow, by our tests."], "caution": "Some of these results are doubtful; see the notes after them.", "values": {"host_band_gap_eV": 3.7, "stable_charges": [0, -1], "transition_levels": [{"charges": "0/-1", "above_valence_band_eV": null, "below_conduction_band_eV": null}]}, "structure": {"cell": {"a": 7.126, "b": 9.53, "c": 3.294, "beta": 101.2}, "sites": [["Li", "4g", 0, 0.1459, 0], ["C", "4h", 0, 0.3914, 0.5], ["C", "4i", 0.3603, 0, 0.334], ["O", "4h", 0, 0.2597, 0.5], ["O", "4i", 0.1925, 0, 0.1342]], "relaxed_in": "r²SCAN", "starting_structure": "a calculated one from the Materials Project"}, "ground_state": {"method": "r²SCAN", "program": "our DFT code", "energy_above_hull_meV_per_atom": 294, "magnetic_order": "none"}, "notes_on_the_results": {"notes": ["VASP then ran HSE06 on three of the defect's structures and on the perfect cell, with the atoms held. Those are the states that were stable in r²SCAN or might become so, and the hybrid hasn't tested any other charge. The valence-band top is the perfect cell's highest level, moved by r²SCAN's step from its k-point to the true top, and the gap of 3.7 eV is HSE06's by our DFT code.", "A carrier is widely spread in the hybrid. In so small a cell its exchange with itself and the size correction then make its level too deep, so that isn't settled. In our tests such acceptors came out 0.15 to 0.35 eV deeper than measured.", "As the Fermi level rises through the gap, the defect's charge goes from 0 to −1. (0/−1) isn't settled, and came out 0.42 eV above the valence-band top and 3.28 eV below the conduction-band bottom. No positive state was found to be stable in the gap.", "Counting from the valence-band top, the study from r²SCAN's energies, in the same gap, has (0/−1) not settled.", "At a charge of 0, with one unpaired electron, its 4 nearest O (at first 1.94 to 1.97 Å away) move by 0.1 to 0.3 Å outwards. At a charge of −1, its 4 nearest O (at first 1.94 to 1.97 Å away) move by 0.1 to 0.3 Å outwards.", "In HSE06 some of the charge is in a band at a charge of +1, so that state is left out.", "At a charge of 0 a carrier has a wide orbital, which in so small a cell gains up to 0.15 eV too much by exchange with itself, so it may be bound that much less. At a charge of 0 the structure wasn't relaxed in the hybrid, and may spread the hole too far in so polar a crystal, so its level may be deeper.", "HSE06 often makes so wide a gap too narrow, by a few tenths of an eV or, in the widest, by over 2 eV, so levels may lie further from one edge or both than is given, and one just inside the true gap may be missed."], "on_the_method": {"known_error": "This sort of defect wasn't checked systematically, but donors' levels deeper than 0.1 eV were 0.3 eV from measured ones on average, and anion vacancies' 0.5 eV."}}, "run_times": {"this_property": ["Our DFT code, r²SCAN single point (10 atoms, 96 k-points): 6 s on 4 vCPUs (Intel Xeon).", "Our DFT code, HSE06 single point with band energies (10 atoms, 96 k-points, bands at 2 k-points): 62 s on 16 vCPUs (Intel Xeon).", "Our DFT code, r²SCAN single point with band energies (10 atoms, 175 k-points, bands at 4 k-points): 7 s on 4 vCPUs (Intel Xeon).", "Our DFT code, r²SCAN DFPT Γ-point phonons, permittivity and Born charges with their ground state (10 atoms, 144 k-points, further k-points of its own for the field's response): 14 s on 16 vCPUs (Intel Xeon).", "pydefect, finite-size charge corrections, 33 runs: 2 to 5 s each on 4 vCPUs, summing to 1.7 min.", "Its runs, timed or not, include those on the perfect crystal, and the semilocal search for the defect's structures."]}}